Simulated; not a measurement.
{"material": "NiSi₂ on InAs(001)", "family": "semiconductors under one contact", "design": {"semiconductor": "InAs", "face": "(001)", "contact": "NiSi2"}, "name": "NiSi₂ on InAs(001)", "semiconductor": "InAs", "semiconductor_face": "(001)", "contact": "NiSi2", "contact_structure": "fluorite type", "contact_space_group": "Fm-3m", "spin": "none, so any magnetic order is left out", "terminating_element": null, "segregated_element": null, "method": "Periodic cells of alternating semiconductor and contact, each with two interfaces and its own orientation of the contact, which takes the strain. The learned potential PET-MAD chose each cell's endings and arrangement. Our DFT code then relaxed all but the semiconductor's middle in r²SCAN (PAW, 480 eV). A barrier joins r²SCAN's Fermi level to the bulk's HSE06 band edges through the electrostatic potential in that middle, with spin–orbit coupling in the valence edge. It and the interface energy are means of the cell's two interfaces. The interface energy is against the bulk semiconductor and the strained contact, whose strain energy is the learned potential's, at the chemical potentials given, which are in the middle of any range that is left free, and against the pure element for any added atoms. That with no reservoir has each cell at the potentials that favour it least, of those that the two crystals allow. A relaxation has settled once its forces are under 0.12 eV/Å and the next step promises under 0.03 eV, or once they are under 0.35 eV/Å and two steps have gained under 0.03 eV.", "check_against_measurements": {"summary": "The calculated electron barriers were compared with 84 published values, for cleanly laid metals and a few silicides on 16 semiconductors, and their difference between two semiconductors under one contact was 0.42 eV off (root mean square), or 0.38 eV without two partly finished cases. Diamond, SiC, GaN and ZnO were then set aside, as their barriers had been 0.6 to 1.2 eV off in separate checks of changing the contact, and on the other eleven it was 0.30 eV off, against 0.58 eV for predicting none, with barriers that were 0.16 eV too low on average, and nearly 0.4 eV on ZnS, ZnTe and CdTe. The difference between two contacts on one III–V crystal was worse than predicting none, and so was that between two nitrides or other such compounds on Si or Ge. On Ge, counting a later comparison, six of the seven contacts that were calculated under 0.35 eV measure 0.49 to 0.60. The ordered alloys, InAs, GaSb, AlSb, AlP, BP, BAs, BeTe, CdSe, the polar faces of CdS, compound contacts on any of these but Si and Ge, hole barriers, interface energies and the effect of changing the face are unchecked.", "properties": {"electron barrier": {"bar": "missed, with an error in a change of 0.42 eV, against a bar of 0.40 and 1.50 for predicting no change, once two partly finished cases are counted", "least_change_taken_as_resolved": "0.45 eV"}}, "failed": {"a barrier's change between two contacts on one III–V crystal": "an error in a change of 0.22 eV, against a bar of 0.40 and 0.17 for predicting no change", "a barrier's change between two nitrides or other such compounds on Si or Ge": "an error in a change of 0.36 eV, against a bar of 0.40 and 0.26 for predicting no change"}}, "notes": ["with one cell, the barrier is that of the arrangement found, and another search could give a different one", "arsenic's chemical potential is against its layers as r²SCAN relaxed them, which lie much further apart than in grey arsenic", "every interface is clean and at 0 K; the search lets the outer 3 to 4 Å of each crystal mix, which for a reactive metal can take up most or all of the contact, as that may be only 11 Å thick", "the search is short and can miss the lowest arrangement, and the barriers have no image lowering or band bending", "the k-mesh is shifted to leave out the zone's centre, so states at a band's very edge aren't sampled; a negative barrier means that the Fermi level lies in the band, and its size is rough", "VASP supplied the band edges' small steps from the k-mesh to the true extrema, and the spin–orbit shift"], "caution": "Some of these results are doubtful; see the notes after them.", "electron_barrier_eV": -0.47, "hole_barrier_eV": 0.72, "hse06_band_gap_eV": 0.25, "interface_energy_J_per_m2": 0.99, "interface_energy_with_no_reservoir_J_per_m2": 1.36, "values_are": "means over the cells", "cells_without_a_result": 0, "barrier_standard_error_eV": 0.14, "barrier_standard_error_is": "from the 0.14 eV by which such a contact's cells usually scatter", "chemical_potentials_against_the_elements_eV": {"In": -0.39, "As": -0.39, "Ni": -0.53, "Si": -0.26}, "cells": [{"contact_face": "(100)", "contact_strains_percent": [1.4, 1.4], "area_angstrom2": 74.6, "formula": "As36In34Ni30Si50", "electron_barrier_eV": -0.47, "hole_barrier_eV": 0.72, "interface_energy_J_per_m2": 0.99, "k_mesh": [4, 4, 1], "largest_force_eV_per_angstrom": 0.054, "relaxation_settled": true, "thickest_mixed_layer_angstrom": 0.0, "contact_atoms": 80, "contact_atoms_over_3.6_angstrom_from_the_semiconductors": 50, "structure_from_the_learned_potential": {"lattice_angstrom": [[8.638, 0.0, 0.0], [0.0, 8.638, 0.0], [0.609, -3.182, 40.164]], "species": ["Ni", "Ni", "Ni", "Ni", "Ni", "Si", "Si", "Si", "Si", "Si", "Si", "Si", "Si", "Si", "Si", "Ni", "Ni", "Ni", "Ni", "Ni", "As", "As", "As", "As", "In", "In", "In", "In", "In", "As", "As", "As", "As", "In", "In", "In", "In", "As", "As", "As", "As", "In", "In", "In", "In", "As", "As", "As", "As", "In", "In", "In", "In", "As", "As", "As", "As", "In", "In", "In", "In", "As", "As", "As", "As", "In", "In", "In", "In", "As", "As", "As", "As", "In", "In", "In", "In", "As", "As", "As", "As", "In", "In", "In", "In", "In", "As", "As", "As", "As", "Ni", "Ni", "Ni", "Ni", "Ni", "Si", "Si", "Si", "Si", "Si", "Si", "Si", "Si", "Si", "Si", "Ni", "Ni", "Ni", "Ni", "Ni", "Si", "Si", "Si", "Si", "Si", "Si", "Si", "Si", "Si", "Si", "Ni", "Ni", "Ni", "Ni", "Ni", "Si", "Si", "Si", "Si", "Si", "Si", "Si", "Si", "Si", "Si", "Ni", "Ni", "Ni", "Ni", "Ni", "Si", "Si", "Si", "Si", "Si", "Si", "Si", "Si", "Si", "Si"], "cartesian_positions_angstrom": [[5.153, 7.068, -16.947], [3.463, 1.911, -16.928], [6.919, 3.619, -16.926], [8.618, 0.162, -16.922], [1.719, 5.35, -16.895], [6.053, 5.347, -15.59], [0.784, 7.056, -15.577], [6.853, 7.941, -15.581], [3.482, 6.154, -15.56], [5.178, 2.74, -15.566], [7.773, 1.892, -15.564], [1.764, 1.017, -15.538], [4.287, 0.161, -15.525], [2.541, 3.599, -15.471], [0.002, 4.466, -15.453], [2.545, 7.854, -14.412], [4.362, 4.448, -14.338], [6.048, 1.026, -14.337], [7.706, 6.247, -14.316], [0.842, 2.671, -14.298], [0.59, 7.601, -13.04], [3.714, 6.302, -12.986], [8.084, 1.334, -12.945], [4.905, 2.543, -12.87], [6.002, 7.676, -12.639], [6.729, 4.658, -12.604], [2.244, 2.419, -12.087], [2.022, 6.554, -10.947], [6.54, 2.05, -10.636], [2.2, 0.338, -10.027], [2.107, 4.165, -9.951], [6.426, 8.207, -9.96], [6.544, 4.528, -9.873], [0.056, 8.624, -8.475], [4.285, 4.321, -8.419], [4.269, 8.628, -8.4], [0.036, 4.3, -8.308], [4.3, 6.471, -6.886], [4.338, 2.16, -6.894], [0.024, 6.505, -6.882], [-0.02, 2.106, -6.877], [6.478, 2.16, -5.344], [6.478, 6.478, -5.344], [2.16, 2.16, -5.344], [2.16, 6.478, -5.344], [6.478, 4.319, -3.818], [6.478, 0.0, -3.818], [2.16, 4.319, -3.818], [2.16, 0.0, -3.818], [0.0, 0.0, -2.29], [0.0, 4.319, -2.29], [4.319, 0.0, -2.29], [4.319, 4.319, -2.29], [0.0, 2.16, -0.764], [0.0, 6.478, -0.764], [4.319, 2.16, -0.764], [4.319, 6.478, -0.764], [2.16, 6.478, 0.764], [2.16, 2.16, 0.764], [6.478, 6.478, 0.764], [6.478, 2.16, 0.764], [2.16, 0.0, 2.29], [2.16, 4.319, 2.29], [6.478, 0.0, 2.29], [6.478, 4.319, 2.29], [4.319, 4.319, 3.818], [4.319, 0.0, 3.818], [0.0, 4.319, 3.818], [0.0, 0.0, 3.818], [4.319, 6.478, 5.344], [4.319, 2.16, 5.344], [0.0, 6.478, 5.344], [0.0, 2.16, 5.344], [6.475, 2.205, 6.865], [6.476, 6.424, 6.899], [2.161, 2.205, 6.864], [2.155, 6.452, 6.815], [2.374, 8.6, 8.344], [2.02, 4.365, 8.424], [6.061, 0.043, 8.417], [6.824, 4.284, 8.477], [8.533, 8.575, 9.118], [4.41, 4.446, 9.418], [0.256, 4.24, 10.545], [2.513, 8.416, 11.074], [5.524, 0.477, 11.099], [0.376, 1.579, 11.346], [7.81, 7.026, 11.416], [4.136, 2.755, 11.453], [5.434, 5.888, 11.511], [0.499, 5.628, 12.77], [4.078, 7.402, 12.787], [7.498, 0.428, 12.808], [2.282, 2.108, 12.809], [5.681, 3.925, 12.881], [2.296, 6.467, 13.92], [1.435, 3.932, 13.941], [6.632, 2.186, 13.997], [7.486, 4.702, 14.006], [8.37, 7.343, 14.034], [3.986, 2.989, 14.035], [0.575, 1.292, 14.04], [5.774, 8.257, 14.049], [4.89, 5.688, 14.045], [3.184, 0.419, 14.062], [3.188, 4.752, 15.368], [6.64, 6.49, 15.392], [1.459, 8.191, 15.402], [8.386, 3.007, 15.401], [4.907, 1.317, 15.422], [7.506, 4.747, 16.653], [4.044, 3.04, 16.686], [0.604, 1.29, 16.684], [5.783, 8.217, 16.68], [2.324, 6.467, 16.651], [3.181, 0.432, 16.679], [8.368, 7.344, 16.682], [4.909, 5.618, 16.678], [1.464, 3.892, 16.65], [6.648, 2.168, 16.668], [4.048, 7.344, 17.996], [0.597, 5.611, 17.994], [5.786, 3.896, 18.003], [2.325, 2.165, 18.01], [7.507, 0.435, 18.01], [4.915, 5.621, 19.315], [1.458, 3.891, 19.314], [6.646, 2.167, 19.314], [3.191, 0.433, 19.322], [8.379, 7.344, 19.316], [0.599, 1.3, 19.324], [5.775, 8.211, 19.319], [2.321, 6.485, 19.312], [7.511, 4.755, 19.314], [4.054, 3.034, 19.318], [1.469, 8.211, 20.64], [6.644, 6.482, 20.628], [3.185, 4.764, 20.63], [8.373, 3.024, 20.64], [4.916, 1.303, 20.631], [2.334, 6.484, 21.976], [7.5, 4.76, 21.952], [4.04, 3.023, 21.947], [0.613, 1.301, 21.982], [5.792, 8.219, 21.953], [6.649, 2.161, 21.96], [3.188, 0.443, 21.984], [8.374, 7.348, 21.952], [4.911, 5.628, 21.968], [1.463, 3.889, 21.955]]}, "structure_relaxed_in_r2scan": {"lattice_angstrom": [[8.638, 0.0, 0.0], [0.0, 8.638, 0.0], [0.586, -3.156, 40.135]], "species": ["Ni", "Ni", "Ni", "Ni", "Ni", "Si", "Si", "Si", "Si", "Si", "Si", "Si", "Si", "Si", "Si", "Ni", "Ni", "Ni", "Ni", "Ni", "As", "As", "As", "As", "In", "In", "In", "In", "In", "As", "As", "As", "As", "In", "In", "In", "In", "As", "As", "As", "As", "In", "In", "In", "In", "As", "As", "As", "As", "In", "In", "In", "In", "As", "As", "As", "As", "In", "In", "In", "In", "As", "As", "As", "As", "In", "In", "In", "In", "As", "As", "As", "As", "In", "In", "In", "In", "As", "As", "As", "As", "In", "In", "In", "In", "In", "As", "As", "As", "As", "Ni", "Ni", "Ni", "Ni", "Ni", "Si", "Si", "Si", "Si", "Si", "Si", "Si", "Si", "Si", "Si", "Ni", "Ni", "Ni", "Ni", "Ni", "Si", "Si", "Si", "Si", "Si", "Si", "Si", "Si", "Si", "Si", "Ni", "Ni", "Ni", "Ni", "Ni", "Si", "Si", "Si", "Si", "Si", "Si", "Si", "Si", "Si", "Si", "Ni", "Ni", "Ni", "Ni", "Ni", "Si", "Si", "Si", "Si", "Si", "Si", "Si", "Si", "Si", "Si"], "cartesian_positions_angstrom": [[5.157, 7.043, -16.959], [3.491, 1.905, -16.95], [6.937, 3.614, -16.943], [8.633, 0.137, -16.915], [1.737, 5.34, -16.908], [6.074, 5.328, -15.591], [0.823, 7.039, -15.587], [6.843, 7.918, -15.586], [3.489, 6.153, -15.564], [5.188, 2.746, -15.586], [7.772, 1.881, -15.587], [1.792, 0.998, -15.57], [4.295, 0.145, -15.567], [2.561, 3.589, -15.491], [0.023, 4.451, -15.472], [2.571, 7.867, -14.395], [4.367, 4.443, -14.338], [6.037, 1.015, -14.359], [7.745, 6.237, -14.328], [0.858, 2.644, -14.342], [0.598, 7.592, -13.057], [3.734, 6.287, -12.982], [8.073, 1.332, -12.996], [4.886, 2.514, -12.881], [5.988, 7.707, -12.671], [6.592, 4.736, -12.627], [2.253, 2.384, -12.136], [2.024, 6.553, -10.986], [6.571, 2.092, -10.743], [2.185, 0.334, -10.016], [2.095, 4.162, -9.966], [6.429, 8.265, -9.95], [6.528, 4.542, -9.858], [0.046, 8.631, -8.478], [4.271, 4.331, -8.431], [4.269, 8.646, -8.41], [0.037, 4.313, -8.316], [4.298, 6.481, -6.874], [4.331, 2.175, -6.879], [0.019, 6.513, -6.864], [-0.018, 2.115, -6.866], [6.478, 2.16, -5.344], [6.478, 6.478, -5.344], [2.16, 2.16, -5.344], [2.16, 6.478, -5.344], [6.478, 4.319, -3.818], [6.478, 0.0, -3.818], [2.16, 4.319, -3.818], [2.16, 0.0, -3.818], [0.0, 0.0, -2.29], [0.0, 4.319, -2.29], [4.319, 0.0, -2.29], [4.319, 4.319, -2.29], [0.0, 2.16, -0.764], [0.0, 6.478, -0.764], [4.319, 2.16, -0.764], [4.319, 6.478, -0.764], [2.16, 6.478, 0.764], [2.16, 2.16, 0.764], [6.478, 6.478, 0.764], [6.478, 2.16, 0.764], [2.16, 0.0, 2.29], [2.16, 4.319, 2.29], [6.478, 0.0, 2.29], [6.478, 4.319, 2.29], [4.319, 4.319, 3.818], [4.319, 0.0, 3.818], [0.0, 4.319, 3.818], [0.0, 0.0, 3.818], [4.319, 6.478, 5.344], [4.319, 2.16, 5.344], [0.0, 6.478, 5.344], [0.0, 2.16, 5.344], [6.48, 2.206, 6.89], [6.477, 6.434, 6.916], [2.162, 2.209, 6.888], [2.158, 6.443, 6.837], [2.387, 8.606, 8.344], [2.013, 4.368, 8.453], [6.111, 0.039, 8.42], [6.818, 4.301, 8.475], [8.572, 8.547, 9.222], [4.41, 4.45, 9.465], [0.228, 4.222, 10.612], [2.582, 8.528, 11.11], [5.555, 0.484, 11.146], [0.356, 1.588, 11.365], [7.814, 7.044, 11.476], [4.135, 2.737, 11.459], [5.434, 5.884, 11.538], [0.489, 5.617, 12.819], [4.081, 7.369, 12.809], [7.496, 0.438, 12.839], [2.285, 2.104, 12.814], [5.709, 3.903, 12.875], [2.294, 6.453, 13.953], [1.438, 3.914, 13.971], [6.63, 2.181, 14.048], [7.479, 4.683, 14.047], [8.37, 7.343, 14.067], [3.995, 2.983, 14.042], [0.59, 1.285, 14.066], [5.762, 8.273, 14.065], [4.89, 5.655, 14.067], [3.178, 0.404, 14.071], [3.192, 4.74, 15.387], [6.628, 6.487, 15.394], [1.465, 8.184, 15.425], [8.396, 2.989, 15.428], [4.894, 1.324, 15.441], [7.5, 4.735, 16.666], [4.033, 3.032, 16.707], [0.601, 1.275, 16.708], [5.769, 8.212, 16.687], [2.32, 6.455, 16.664], [3.174, 0.442, 16.692], [8.359, 7.344, 16.685], [4.905, 5.617, 16.685], [1.468, 3.882, 16.661], [6.645, 2.166, 16.685], [4.036, 7.341, 17.993], [0.584, 5.608, 17.986], [5.779, 3.894, 18.006], [2.31, 2.162, 18.024], [7.496, 0.425, 18.012], [4.909, 5.618, 19.307], [1.446, 3.891, 19.306], [6.639, 2.162, 19.308], [3.181, 0.426, 19.314], [8.371, 7.337, 19.308], [0.585, 1.297, 19.324], [5.765, 8.207, 19.305], [2.309, 6.485, 19.298], [7.503, 4.753, 19.304], [4.044, 3.036, 19.308], [1.456, 8.205, 20.628], [6.639, 6.48, 20.607], [3.171, 4.768, 20.607], [8.358, 3.024, 20.622], [4.903, 1.3, 20.599], [2.334, 6.489, 21.948], [7.494, 4.757, 21.928], [4.034, 3.024, 21.91], [0.612, 1.308, 21.95], [5.794, 8.229, 21.911], [6.625, 2.164, 21.927], [3.182, 0.456, 21.953], [8.359, 7.349, 21.929], [4.898, 5.633, 21.932], [1.448, 3.895, 21.927]]}}], "notes_on_the_results": {"notes": ["at electron barriers under 0.11 eV the Fermi level is inside r²SCAN's own conduction band, whose electrons may hold the barrier up", "the search could add or remove atoms at the chemical potentials given, as if from a reservoir, and the interface energy includes what that gained; had the two crystals been their only source, with pure elements left over, the same cells would give 1.36 J/m², or less if those elements reacted in turn"]}, "run_times": ["structure search with the learned potential PET-MAD (150 atoms): 961 s on 16 vCPUs (AMD EPYC).", "r²SCAN relaxation in our DFT code (150 atoms): 532 s on 16 vCPUs (Intel Xeon).", "r²SCAN single point in our DFT code (150 atoms): 2,925 s on 16 vCPUs (Intel Xeon)."]}